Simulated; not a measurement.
{"formula": "Ti3CrAl2", "space_group": "Cmmm", "property": "Bader charges", "method": {"name": "r²SCAN, with Bader's analysis of the density", "program": "our DFT code", "known_error": "In our tests on over 100 crystals, our DFT code's and VASP's mean charges of an element differed by 0.01 e in the median, and by about 0.3 e at most, in perchlorates, where our DFT code's match a calculation with all the electrons."}, "notes": ["Sites are numbered by element in the order of the structure's list, and are given only where an element's atoms differ by 0.05 e or more.", "A Bader charge is not an oxidation state: in a salt it's usually smaller, and in an alloy it also counts how the atoms share the space.", "Our own script averages the atoms' charges, and gives any maximum of the density on a bond between two like atoms of a non-metal or metalloid to those atoms.", "Electrons between the atoms, as in an electride, count as an atom's unless the density has a maximum there.", "The remaining notes are on the crystal's structure and ground state.", "r²SCAN puts the magnetic metals Cr, Fe and Co too low in energy beside many of their compounds, so one that has been made can seem unstable, most of all where that element is among its competing phases."], "values": {"mean_charges_e": {"Ti": 0.92, "Cr": -1.05, "Al": -0.86}, "charges_of_unlike_sites_e": {"Al1": -0.77, "Al2": -0.89, "Al3": -0.89}, "mean_basin_volumes_Å3": {"Ti": 11.9, "Cr": 17.6, "Al": 19.0}}, "structure": {"cell": {"a": 4.425, "b": 13.249, "c": 6.229}, "sites": [["Ti", "4k", 0, 0, 0.2414], ["Ti", "8n", 0, 0.3268, 0.2308], ["Cr", "4i", 0, 0.1615, 0], ["Al", "2b", 0.5, 0, 0], ["Al", "2c", 0.5, 0, 0.5], ["Al", "4j", 0, 0.1634, 0.5]], "relaxed_in": "r²SCAN", "starting_structure": "a calculated one from the Alexandria database"}, "ground_state": {"method": "r²SCAN", "program": "our DFT code", "energy_above_hull_meV_per_atom": 45, "magnetic_order": "none"}, "run_times": {"this_property": ["Our DFT code, r²SCAN single point with Bader charges (12 atoms, 480 k-points): 45 s on 4 vCPUs (AMD EPYC)."]}}